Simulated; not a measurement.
{"formula": "La2Ag12Al5", "space_group": "R-3m", "property": "plasma frequency and Fermi velocity", "method": {"name": "r²SCAN", "program": "The DFT code and BoltzTraP2 26.3.1", "known_error": "In our tests on 28 metals, its plasma frequencies missed the measured ones by 13% in the median and were mostly too high, most of all in the magnets Fe and FeSn, at 1.7 and 2.6 times the measured."}, "notes": ["BoltzTraP2 interpolated the bands from 3560 irreducible k-points. The sums over the Fermi surface are at 300 K, without spin–orbit coupling. The plasma frequency is Drude's, unscreened. All electrons are taken to have one mean free path λ, which isn't calculated. Correlations that make electrons heavier are left out."], "structure": {"cell": {"a": 9.484, "c": 13.921}, "sites": [["La", "6c", 0, 0, 0.3404], ["Ag", "18f", 0.2961, 0, 0], ["Ag", "18h", 0.1612, 0.8388, 0.1822], ["Al", "6c", 0, 0, 0.0963], ["Al", "9d", 0.5, 0, 0.5]], "relaxed_in": "r²SCAN", "starting_structure": "a calculated one from the Alexandria database"}, "values": {"plasma_frequency_eV": 3.81, "rms_fermi_velocity_1e5_m_per_s": 5.04, "resistivity_times_mean_free_path_1e-16_ohm_m2": 18.9, "lowest_plasma_frequency_eV": 3.5, "highest_plasma_frequency_eV": 3.95, "resistivity_times_mean_free_path_along_best_axis_1e-16_ohm_m2": 17.6, "resistivity_times_mean_free_path_along_worst_axis_1e-16_ohm_m2": 22.1}, "ground_state": {"method": "r²SCAN", "program": "dft", "energy_above_hull_meV_per_atom": 40, "magnetic_order": "none"}, "notes_on_the_results": {"notes": ["The plasma frequency is 3.95 eV in the ab plane and 3.50 along c, with a root mean square of 3.81. On their own k-mesh, these sums have 0.42 states per eV and atom at the Fermi level.", "The resistivity times λ is 17.6 × 10⁻¹⁶ Ω m² in the ab plane and 22.1 along c, with a harmonic mean of 18.9."]}, "run_times": {"this_property": ["r²SCAN single point with band energies, 15 runs (19 atoms, 175 k-points): from 19 s (bands at 31 k-points) to 3.0 min (bands at 890 k-points) on 16 vCPUs, summing to 20 min.", "BoltzTraP2, band interpolation and Boltzmann transport, 5 runs (19 atoms): from 3 s (7 bands, 31 irreducible k-points) to 17 s (8 bands, 1,243 irreducible k-points) on 4 vCPUs (AMD EPYC), summing to 36 s.", "BoltzTraP2, band interpolation and Boltzmann transport (19 atoms, 8 bands, 3,560 irreducible k-points): 56 s on 32 vCPUs (AMD EPYC).", "Together these used 6.0 vCPU-hours."]}}